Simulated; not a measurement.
{"material": "amorphous SiO₂/largely crystalline HfO₂ with an oxide layer of 50% Li and 50% Mg", "family": "dipole layers between amorphous silica and largely crystalline hafnia", "design": {"dopant": "Li", "codopant": "Mg", "share": 50}, "added_cations_1e14_per_cm2": {"Li": 3.63, "Mg": 3.63}, "method": "Learned potentials made this structure. NEP89 quenched the two films, and PET-MAD relaxed them, and then, with every mass set to 25 u, melted the middle of the stack at 5000 K, held it at 3200 K for 4.5 ps, cooled it to 1400 K in 9 ps and then to 100 K, and relaxed it. r²SCAN at 500 eV (PAW, Γ point, dipole correction) then relaxed it for up to 12 steps, towards 0.12 eV/Å. Atoms tagged 0 stayed where the potentials put them, and those tagged 2 moved as one body. The undoped stacks' and crystalline oxides' values were calculated beforehand in the DFT code, with the same PAW files. A threshold shift is the vacuum step of a blank, which is the same stack with a layer of HfO₂, less this stack's.", "check_against_measurements": "This method missed its check: for six elements, differences between mean shifts were 0.32 V off, where 0.25 was allowed and predicting no change gives 0.44. That supports a large change's direction, and not its size. The other quantities are unchecked. No measured shift was compared for Li.", "limits": "There is no silicon channel, gate metal or fixed charge, and the layer was put at the interface by hand. The potentials have no explicit long-range electrostatics. PET-MAD's energies favour large dipoles more than r²SCAN's do, so it probably exaggerates differences between layers. The slab's free faces can set its gap. The melt's height is fixed by an assumed volume for each oxide, which the added thickness mostly repeats.", "note": "This is one small glass. Its step scatters from glass to glass by 0.6 to 1.2 V, depending on the layer, so only the mean of many is a prediction. A state's shares are as the DFT code divides it among the atoms, and another division would give other shares.", "zero_of_the_shifts": "The blank only adds HfO₂ to HfO₂, which should shift nothing, yet its vacuum step lies 0.26 ± 0.05 V from that of the stack with no layer, for an unknown cause. So the zero of these shifts is unsure by about that much, and those from the blank were mostly more negative than the measured ones.", "threshold_shift_of_all_cells_V": {"mean": -0.678, "standard_error": 0.085, "cells": 128, "mean_from_the_stack_with_no_layer": -0.414}, "r2SCAN": {"vacuum_step_hafnia_less_silica_eV": -1.645, "slab_gap_eV": 4.107, "highest_filled_state_shares": {"O": 0.94, "Si": 0.02, "Hf": 0.01, "Mg": 0.01, "Li": 0.01}, "lowest_empty_state_shares": {"O": 0.39, "Si": 0.0, "Hf": 0.61, "Mg": 0.0, "Li": 0.0}, "threshold_shift_V": -0.015, "largest_force_left_eV_per_angstrom": 0.113, "dopants": {"Li": {"effective_coordination_number": 3.41, "oxygen_bond_angstrom": 2.003, "share_of_its_oxygens_on_Si": 0.67, "share_of_its_oxygens_on_Hf": 0.33}, "Mg": {"effective_coordination_number": 3.51, "oxygen_bond_angstrom": 1.969, "share_of_its_oxygens_on_Si": 0.58, "share_of_its_oxygens_on_Hf": 0.42}}, "Si_O_Si_bridges": 44, "oxygens_on_one_Si": 8, "O_O_bonds": 0}, "structure_from_the_learned_potentials": {"cell_angstrom": [10.5, 10.5, 28.0], "elements": "O O O O O O Si O O O O Si O Si O O O O O O Si Si O O O Si O O Si Si O O Si O O O Si Si O O O Si O Si O Si O O O O O Si Si Si O O Si Si O Si O Si O Si O O O Si O O O Si O Hf Hf O O Hf O Hf Hf O O Hf O O Hf O O O O O Hf Hf Hf O O O O O O Hf O Hf O O O Hf O Hf O Hf Hf Hf O O Hf O O O O O O Hf O O O O O O O O Hf O O O Hf Hf O O Hf Hf O O Mg O O Li Mg O Li Mg O Mg Li O Li O", "tags": "01110010100100101010101110010100001011001011010001100111001001001101110112221122112222222111111122212222122211122111112121111222112112212122211111111111111111", "positions_angstrom": [[5.513, 0.102, 5.723], [9.696, 0.525, 9.944], [10.115, 6.244, 12.41], [6.05, 7.309, 10.566], [1.048, 9.253, 6.486], [4.401, 6.578, 8.611], [4.347, 3.418, 9.824], [0.268, 1.223, 5.682], [9.806, 0.365, 12.619], [9.171, 1.807, 7.668], [7.974, 6.078, 5.554], [6.183, 4.239, 11.861], [6.774, 4.021, 6.532], [9.333, 6.546, 8.295], [1.399, 9.96, 10.986], [2.059, 8.61, 8.8], [1.42, 7.39, 10.984], [5.366, 3.629, 8.614], [9.507, 6.552, 9.884], [2.837, 3.448, 9.173], [4.936, 7.791, 9.546], [8.251, 4.642, 6.332], [10.154, 3.737, 13.096], [9.667, 8.69, 11.344], [3.751, 2.528, 13.452], [6.03, 10.327, 8.737], [4.247, 4.987, 6.569], [6.475, 0.286, 10.249], [10.263, 1.562, 8.82], [2.196, 8.686, 10.38], [8.074, 7.434, 7.741], [4.642, 2.486, 6.315], [9.298, 1.867, 6.048], [9.106, 3.44, 5.61], [1.505, 1.345, 14.066], [2.879, 0.58, 6.222], [6.045, 1.543, 11.186], [0.632, 4.924, 12.688], [4.71, 0.629, 8.196], [7.489, 8.835, 5.627], [4.609, 1.995, 10.584], [4.408, 0.924, 6.606], [1.665, 5.502, 13.773], [2.643, 1.427, 12.933], [7.22, 0.104, 7.683], [5.294, 2.33, 13.838], [5.75, 8.758, 8.5], [9.016, 5.047, 7.722], [2.831, 7.26, 6.666], [2.052, 2.073, 11.498], [3.354, 10.464, 12.943], [1.318, 0.357, 6.602], [1.547, 7.996, 7.393], [1.648, 3.226, 10.407], [4.742, 7.241, 12.935], [1.395, 4.584, 11.249], [7.268, 7.373, 6.307], [4.265, 6.544, 6.989], [6.939, 2.937, 11.159], [5.257, 3.793, 7.001], [1.049, 0.831, 8.139], [6.176, 7.113, 12.16], [5.643, 7.14, 6.347], [7.098, 10.354, 6.072], [6.929, 5.634, 12.174], [3.823, 8.564, 10.501], [0.276, 7.023, 7.675], [10.281, 10.237, 11.241], [4.809, 4.491, 11.002], [0.301, 2.879, 9.577], [8.124, 0.929, 5.41], [10.294, 7.202, 11.136], [2.283, 4.467, 18.923], [0.453, 1.75, 22.16], [0.454, 7.005, 22.158], [5.706, 2.904, 22.581], [7.294, 7.306, 16.673], [5.69, 3.454, 16.996], [9.207, 8.155, 22.582], [9.204, 9.59, 21.054], [0.452, 0.319, 18.465], [1.89, 1.594, 17.86], [2.198, 8.153, 22.584], [7.453, 7.007, 22.163], [7.453, 0.501, 20.573], [3.952, 0.501, 20.571], [2.203, 4.34, 21.061], [5.704, 8.155, 22.59], [9.204, 5.713, 22.531], [5.693, 4.638, 18.827], [6.032, 3.72, 13.401], [7.599, 9.8, 16.939], [5.628, 8.69, 17.032], [2.207, 8.298, 16.827], [7.647, 0.52, 18.457], [9.177, 7.056, 18.474], [7.457, 3.227, 20.766], [3.953, 5.752, 20.576], [0.456, 5.744, 20.578], [9.185, 8.265, 14.899], [0.455, 3.218, 20.769], [3.953, 7.003, 22.162], [5.7, 0.463, 22.528], [2.202, 9.588, 21.053], [7.123, 2.285, 17.76], [0.453, 8.468, 20.76], [2.206, 5.711, 22.532], [5.705, 4.344, 21.057], [2.178, 6.961, 18.489], [3.755, 0.531, 18.442], [5.721, 7.223, 18.685], [5.703, 9.592, 21.058], [9.207, 4.342, 21.06], [7.401, 6.019, 18.362], [9.232, 9.723, 18.955], [9.14, 4.575, 18.878], [2.372, 3.44, 17.291], [5.677, 10.148, 18.759], [2.201, 2.9, 22.589], [5.913, 1.133, 12.793], [3.954, 3.226, 20.772], [3.929, 4.654, 16.757], [9.484, 1.652, 18.169], [4.043, 6.052, 18.403], [4.058, 7.308, 16.785], [9.202, 0.46, 22.526], [3.954, 8.475, 20.773], [0.453, 0.494, 20.574], [5.561, 2.22, 15.394], [0.482, 4.193, 17.019], [7.452, 5.754, 20.578], [0.48, 9.627, 16.87], [9.244, 8.411, 16.862], [9.204, 2.903, 22.586], [5.702, 5.713, 22.531], [0.428, 7.037, 16.675], [7.454, 1.757, 22.156], [0.371, 5.862, 18.359], [7.452, 8.475, 20.772], [2.202, 0.458, 22.525], [3.952, 1.753, 22.157], [8.994, 3.279, 17.081], [2.191, 9.76, 18.981], [7.416, 4.645, 16.768], [7.281, 7.928, 14.754], [2.166, 8.162, 14.856], [7.092, 8.234, 12.843], [8.874, 9.145, 13.136], [4.929, 9.39, 13.39], [4.226, 2.368, 17.887], [8.521, 3.937, 14.0], [10.198, 1.916, 13.804], [3.761, 9.821, 16.904], [3.1, 6.754, 13.866], [0.411, 7.088, 14.685], [9.055, 2.628, 15.281], [1.877, 9.93, 14.196], [5.692, 8.981, 15.107]]}, "structure_after_r2SCAN": {"cell_angstrom": [10.5, 10.5, 28.0], "elements": "O O O O O O Si O O O O Si O Si O O O O O O Si Si O O O Si O O Si Si O O Si O O O Si Si O O O Si O Si O Si O O O O O Si Si Si O O Si Si O Si O Si O Si O O O Si O O O Si O Hf Hf O O Hf O Hf Hf O O Hf O O Hf O O O O O Hf Hf Hf O O O O O O Hf O Hf O O O Hf O Hf O Hf Hf Hf O O Hf O O O O O O Hf O O O O O O O O Hf O O O Hf Hf O O Hf Hf O O Mg O O Li Mg O Li Mg O Mg Li O Li O", "tags": "01110010100100101010101110010100001011001011010001100111001001001101110112221122112222222111111122212222122211122111112121111222112112212122211111111111111111", "positions_angstrom": [[5.513, 0.102, 5.723], [9.713, 0.508, 9.94], [10.169, 6.225, 12.423], [6.064, 7.222, 10.503], [1.048, 9.253, 6.486], [4.401, 6.578, 8.611], [4.349, 3.4, 9.822], [0.268, 1.223, 5.682], [9.849, 0.305, 12.612], [9.171, 1.807, 7.668], [7.974, 6.078, 5.554], [6.214, 4.192, 11.852], [6.774, 4.021, 6.532], [9.333, 6.546, 8.295], [1.419, 9.929, 10.986], [2.059, 8.61, 8.8], [1.444, 7.356, 10.954], [5.366, 3.629, 8.614], [9.522, 6.514, 9.885], [2.837, 3.448, 9.173], [4.948, 7.782, 9.532], [8.251, 4.642, 6.332], [10.139, 3.693, 13.067], [9.683, 8.651, 11.316], [3.813, 2.528, 13.312], [6.03, 10.327, 8.737], [4.247, 4.987, 6.569], [6.52, 0.258, 10.227], [10.263, 1.562, 8.82], [2.218, 8.66, 10.377], [8.074, 7.434, 7.741], [4.642, 2.486, 6.315], [9.298, 1.867, 6.048], [9.106, 3.44, 5.61], [1.583, 1.369, 14.088], [2.879, 0.58, 6.222], [6.074, 1.524, 11.124], [0.645, 4.866, 12.682], [4.71, 0.629, 8.196], [7.489, 8.835, 5.627], [4.628, 1.958, 10.541], [4.408, 0.924, 6.606], [1.691, 5.377, 13.78], [2.676, 1.417, 12.894], [7.22, 0.104, 7.683], [5.329, 2.232, 13.741], [5.75, 8.758, 8.5], [9.016, 5.047, 7.722], [2.831, 7.26, 6.666], [2.033, 2.036, 11.474], [3.378, 10.448, 12.915], [1.318, 0.357, 6.602], [1.547, 7.996, 7.393], [1.65, 3.208, 10.392], [4.704, 7.101, 12.851], [1.402, 4.559, 11.237], [7.268, 7.373, 6.307], [4.265, 6.544, 6.989], [6.966, 2.916, 11.103], [5.257, 3.793, 7.001], [1.049, 0.831, 8.139], [6.142, 7.045, 12.096], [5.643, 7.14, 6.347], [7.098, 10.354, 6.072], [6.943, 5.596, 12.172], [3.849, 8.559, 10.501], [0.276, 7.023, 7.675], [10.303, 10.195, 11.221], [4.822, 4.441, 11.024], [0.292, 2.88, 9.573], [8.124, 0.929, 5.41], [10.326, 7.163, 11.128], [2.166, 4.157, 18.741], [0.325, 1.43, 21.989], [0.326, 6.685, 21.988], [5.578, 2.583, 22.411], [7.186, 7.042, 16.534], [5.579, 3.187, 16.877], [9.08, 7.834, 22.412], [9.077, 9.27, 20.884], [0.325, 0.048, 18.309], [1.769, 1.326, 17.761], [2.071, 7.832, 22.414], [7.325, 6.686, 21.993], [7.325, 0.181, 20.403], [3.825, 0.18, 20.401], [2.076, 4.019, 20.891], [5.576, 7.834, 22.42], [9.076, 5.392, 22.361], [5.564, 4.334, 18.686], [6.127, 3.622, 13.388], [7.471, 9.533, 16.771], [5.487, 8.406, 16.904], [2.074, 8.061, 16.726], [7.519, 0.231, 18.289], [9.064, 6.746, 18.328], [7.329, 2.907, 20.596], [3.826, 5.432, 20.406], [0.329, 5.423, 20.408], [9.088, 8.08, 14.784], [0.327, 2.898, 20.599], [3.825, 6.683, 21.992], [5.573, 0.143, 22.358], [2.075, 9.268, 20.882], [7.0, 2.015, 17.647], [0.326, 8.147, 20.589], [2.078, 5.39, 22.362], [5.577, 4.023, 20.887], [2.055, 6.662, 18.356], [3.624, 0.257, 18.29], [5.581, 6.916, 18.527], [5.575, 9.271, 20.888], [9.08, 4.021, 20.89], [7.28, 5.737, 18.209], [9.107, 9.414, 18.78], [9.023, 4.269, 18.728], [2.251, 3.14, 17.09], [5.55, 9.843, 18.606], [2.074, 2.58, 22.419], [5.959, 1.067, 12.705], [3.826, 2.906, 20.602], [3.813, 4.375, 16.604], [9.346, 1.344, 17.984], [3.898, 5.744, 18.238], [3.909, 7.021, 16.613], [9.075, 0.14, 22.356], [3.827, 8.154, 20.603], [0.325, 0.174, 20.404], [5.53, 1.965, 15.276], [0.359, 3.908, 16.867], [7.325, 5.433, 20.408], [0.353, 9.384, 16.715], [9.136, 8.141, 16.748], [9.076, 2.582, 22.416], [5.574, 5.392, 22.36], [0.321, 6.787, 16.535], [7.326, 1.437, 21.985], [0.264, 5.556, 18.192], [7.325, 8.154, 20.602], [2.074, 0.138, 22.355], [3.825, 1.433, 21.987], [8.862, 3.004, 16.952], [2.061, 9.443, 18.799], [7.295, 4.379, 16.626], [7.193, 7.776, 14.643], [2.08, 8.063, 14.754], [6.984, 8.243, 12.758], [8.824, 9.107, 13.091], [4.928, 9.292, 13.27], [4.094, 2.072, 17.683], [8.449, 3.762, 13.91], [10.238, 1.853, 13.745], [3.644, 9.562, 16.76], [3.129, 6.63, 13.924], [0.326, 7.006, 14.504], [8.957, 2.411, 15.142], [1.971, 9.899, 14.197], [5.546, 8.732, 15.002]]}, "run_times": ["melt and quench of 2 cells with the learned potential PET-MAD, 64 runs (158 atoms): 2,810 to 4,881 s each on 4 vCPUs (AMD EPYC, Intel Xeon).", "r²SCAN relaxation, 128 runs (158 atoms): 86 to 916 s each on 16 vCPUs (AMD EPYC, Intel Xeon).", "HSE06 single point, 4 runs (158 atoms): 367 to 1,049 s each on 16 vCPUs (AMD EPYC, Intel Xeon)."]}